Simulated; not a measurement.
{"series": "Zn through openings in monolayer 1T-HfS₂", "what_changes": "the opening", "about": "These values are gathered from the members' own records, and the series may have further members that aren't given here. A pair of members is compared in the methods that have both. The methods disagree on it if two put it in opposite orders, each by more than any stated margin, and it's otherwise too close to tell if one is within that margin. Signs are counted likewise. A percentage is null where the mean size is within the margin. Agreement between methods doesn't show that they're right.", "quantities": [{"quantity": "the barrier for one neutral atom to pass through, from where it lands on the upper face (0 where it falls into the opening; a low one can hide a deep trap, as it leaves out the energy to get away), in eV", "methods_and_checks": ["Plane-wave PAW DFT in our DFT code, on a neutral, free-standing sheet. r²SCAN+rVV10 (in TaS₂ and NbS₂, rev-vdW-DF2) relaxed the minima and paths, which the learned potential PET-MAD-S 1.6 proposed, and the other functionals are single points at its structures. The barriers are unchecked, as we found no measured one for a metal's passage through a known opening. Against related measurements, mostly on supported sheets or bulk crystals, r²SCAN+rVV10 missed two of our marks. Taking a top under the free atom's energy plus 0.3 eV as passable, it gave 4 of 5 reported outcomes (3 of them inferred with DFT's help), but not the only one that was blocked, Au at bilayer silica. For K on graphene it gave a binding 46% (0.46 eV) stronger, and a height just over 7% lower, than those on graphite, against marks of 25% and 7%. It met our marks on 6 bond lengths in graphene's holes (1.2% off on average; 4 are EXAFS fits of N-doped carbon powders) and on adatoms' sites and magnetism (5 of 6 right, but not Co's site). The search can miss a lower path or minimum. A second one, with other random starts and twice the effort, moved 5 of 58 random cases' barriers by over 0.1 eV: one down by 0.4 eV (53%), and four up by 8 to 14%. Another learned potential led DFT to a barrier over 0.1 eV lower in 2 of 27 (by 4 to 5%), and to such a deeper minimum in 1 of 28 (by 7% of its binding). Cells about twice as large moved 10 barriers by 0.05 eV on average (1.5% of their mean, but 45% of the smallest), and their binding energies by up to 7%, though the cases that depend most on the k-mesh weren't among them. In 4 cases VASP, on the same structures, differed by up to 0.02 eV in the barrier (at most 8%) and up to 0.13 eV in the binding energy (29% of that one)."], "members": [{"member": "no defect", "note": "The finer k-mesh moved r²SCAN+rVV10's barrier from 2.90 to 3.42 eV, so it probably depends on the cell's size too.", "r²SCAN+rVV10": 3.42, "HSE06+rVV10": 3.7, "rev-vdW-DF2": 3.42, "RPBE": 3.68}, {"member": "one S vacancy in the upper face", "r²SCAN+rVV10": 1.79, "HSE06+rVV10": 2.09, "rev-vdW-DF2": 2.07, "RPBE": 2.27}, {"member": "two S vacancies, one in each face and as close as they can be", "r²SCAN+rVV10": 0.89, "HSE06+rVV10": 1.02, "rev-vdW-DF2": 0.82, "RPBE": 1.1}], "agreement": {"margin": 0.1, "all methods": {"on_each_member's_sign": {"agree": 3, "disagree": 0}, "on_each_pair's_order": {"agree": 3, "disagree": 0}}, "HSE06+rVV10 against r²SCAN+rVV10": {"on_each_member's_sign": {"agree": 3, "disagree": 0}, "on_each_pair's_order": {"agree": 3, "disagree": 0}, "mean_difference": 0.237, "mean_absolute_difference_as_percent_of_the_mean_size": 11.6, "mean_absolute_difference_in_changes_between_members_as_percent_of_their_mean_size": 6.7}, "rev-vdW-DF2 against r²SCAN+rVV10": {"on_each_member's_sign": {"agree": 3, "disagree": 0}, "on_each_pair's_order": {"agree": 3, "disagree": 0}, "mean_difference": 0.07, "mean_absolute_difference_as_percent_of_the_mean_size": 5.7, "mean_absolute_difference_in_changes_between_members_as_percent_of_their_mean_size": 13.8}, "RPBE against r²SCAN+rVV10": {"on_each_member's_sign": {"agree": 3, "disagree": 0}, "on_each_pair's_order": {"agree": 3, "disagree": 0}, "mean_difference": 0.317, "mean_absolute_difference_as_percent_of_the_mean_size": 15.6, "mean_absolute_difference_in_changes_between_members_as_percent_of_their_mean_size": 10.7}}}, {"quantity": "the atom's binding energy in the deepest minimum that was found at the opening with the sheet's atoms in their places, from the free atom (positive where it binds), in eV", "methods_and_checks": ["Plane-wave PAW DFT in our DFT code, on a neutral, free-standing sheet. r²SCAN+rVV10 (in TaS₂ and NbS₂, rev-vdW-DF2) relaxed the minima and paths, which the learned potential PET-MAD-S 1.6 proposed, and the other functionals are single points at its structures. The barriers are unchecked, as we found no measured one for a metal's passage through a known opening. Against related measurements, mostly on supported sheets or bulk crystals, r²SCAN+rVV10 missed two of our marks. Taking a top under the free atom's energy plus 0.3 eV as passable, it gave 4 of 5 reported outcomes (3 of them inferred with DFT's help), but not the only one that was blocked, Au at bilayer silica. For K on graphene it gave a binding 46% (0.46 eV) stronger, and a height just over 7% lower, than those on graphite, against marks of 25% and 7%. It met our marks on 6 bond lengths in graphene's holes (1.2% off on average; 4 are EXAFS fits of N-doped carbon powders) and on adatoms' sites and magnetism (5 of 6 right, but not Co's site). The search can miss a lower path or minimum. A second one, with other random starts and twice the effort, moved 5 of 58 random cases' barriers by over 0.1 eV: one down by 0.4 eV (53%), and four up by 8 to 14%. Another learned potential led DFT to a barrier over 0.1 eV lower in 2 of 27 (by 4 to 5%), and to such a deeper minimum in 1 of 28 (by 7% of its binding). Cells about twice as large moved 10 barriers by 0.05 eV on average (1.5% of their mean, but 45% of the smallest), and their binding energies by up to 7%, though the cases that depend most on the k-mesh weren't among them. In 4 cases VASP, on the same structures, differed by up to 0.02 eV in the barrier (at most 8%) and up to 0.13 eV in the binding energy (29% of that one)."], "members": [{"member": "no defect", "note": "The finer k-mesh moved r²SCAN+rVV10's barrier from 2.90 to 3.42 eV, so it probably depends on the cell's size too.", "r²SCAN+rVV10": 0.18, "HSE06+rVV10": 0.19, "rev-vdW-DF2": 0.15, "RPBE": -0.15}, {"member": "one S vacancy in the upper face", "r²SCAN+rVV10": 1.14, "HSE06+rVV10": 1.16, "rev-vdW-DF2": 0.94, "RPBE": 0.46}, {"member": "two S vacancies, one in each face and as close as they can be", "r²SCAN+rVV10": 1.18, "HSE06+rVV10": 1.14, "rev-vdW-DF2": 0.97, "RPBE": 0.49}], "agreement": {"margin": 0.1, "all methods": {"on_each_member's_sign": {"agree": 2, "disagree": 1}, "on_each_pair's_order": {"agree": 2, "disagree": 0, "too_close_to_tell": 1}}, "HSE06+rVV10 against r²SCAN+rVV10": {"on_each_member's_sign": {"agree": 3, "disagree": 0}, "on_each_pair's_order": {"agree": 2, "disagree": 0, "too_close_to_tell": 1}, "mean_difference": -0.00333, "mean_absolute_difference_as_percent_of_the_mean_size": 2.8, "mean_absolute_difference_in_changes_between_members_as_percent_of_their_mean_size": 6.0}, "rev-vdW-DF2 against r²SCAN+rVV10": {"on_each_member's_sign": {"agree": 3, "disagree": 0}, "on_each_pair's_order": {"agree": 2, "disagree": 0, "too_close_to_tell": 1}, "mean_difference": -0.147, "mean_absolute_difference_as_percent_of_the_mean_size": 17.6, "mean_absolute_difference_in_changes_between_members_as_percent_of_their_mean_size": 18.0}, "RPBE against r²SCAN+rVV10": {"on_each_member's_sign": {"agree": 2, "disagree": 1}, "on_each_pair's_order": {"agree": 2, "disagree": 0, "too_close_to_tell": 1}, "mean_difference": -0.567, "mean_absolute_difference_as_percent_of_the_mean_size": 68.0, "mean_absolute_difference_in_changes_between_members_as_percent_of_their_mean_size": 36.0}}}]}